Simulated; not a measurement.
{"formula": "TlCuTiF6", "space_group": "P-31c", "property": "relaxed structure and formation energy", "method": {"name": "r²SCAN", "program": "our DFT code", "known_error": "On oxides and halides in our tests, it missed measured formation enthalpies by 0.07 eV per atom and volumes by 1% on average. Its competing phases and elements may have used any of our builds. Put on one zero, their energies agreed within 0.13 meV per atom in nine of ten, but about one magnetic run in fifty ended in another state."}, "notes": ["A learned potential took the relaxation's first steps, and DFT finished it. No distortion of lower symmetry was looked for, except any that an order of spins or orbitals brings, so the crystal may be unstable against one.", "The values with spin–orbit coupling rest on a further run, with no atom moved. All the others leave it out. In our tests on six compounds, our DFT code and VASP differed by 0.01 eV per atom on average in the coupling's effect on the formation energy.", "The hull is built from a list of measured and predicted phases of these elements, in the same method. Most of those were relaxed by a learned potential and then loosely by DFT, which in a few left the potential's cell as it was.", "In our tests the cohesive energies of 22 transition metals missed by 0.4 eV per atom on average, and a compound carries its elements' errors in proportion.", "Without spin–orbit coupling, which lowers free atoms of Tl, Pb, Bi and Po, the cohesive energy is too high.", "Our list of phases has no other structure of this formula, so none was compared.", "r²SCAN puts Cu's and Ag's filled d levels too high, so such a compound's gap is typically 1 to 2 eV too narrow, and can close."], "caution": "Some of these results are doubtful; see the notes after them.", "structure": {"cell": {"a": 5.557, "c": 11.488}, "sites": [["Tl", "2b", 0, 0, 0], ["Cu", "2c", "1/3", "2/3", 0.25], ["Ti", "2d", "2/3", "1/3", 0.25], ["F", "12i", 0.0396, 0.4028, 0.6568]], "relaxed_in": "r²SCAN", "before_relaxation": {"source": "a calculated one from the Alexandria database", "space_group": "P-31c", "cell": {"a": 5.663, "c": 11.487}, "sites": [["Tl", "2b", 0, 0, 0], ["Cu", "2c", "1/3", "2/3", 0.25], ["Ti", "2d", "2/3", "1/3", 0.25], ["F", "12i", 0.0404, 0.406, 0.6558]]}}, "values": {"formation_energy_eV_per_atom": -2.727, "energy_above_hull_meV_per_atom": 101, "cohesive_energy_eV_per_atom": 4.5, "band_gap_eV": 0.63, "gap_is_direct": true, "least_direct_gap_eV": 0.63, "density_g_per_cm3": 4.65, "volume_Å3_per_atom": 17.07, "magnetic_order": "none", "formation_energy_with_spin_orbit_eV_per_atom": -2.704, "band_gap_with_spin_orbit_eV": 0.6, "least_direct_gap_with_spin_orbit_eV": 0.6, "dimensions_of_bonding": 3, "is_polar": false, "nearest_neighbours_Å": {"Ti–F": 1.89, "Cu–F": 2.19, "Tl–F": 2.8}, "neighbours": {"Tl": "6 F at 2.80 Å [TlF₆ octahedron, angles 83 to 97°]", "Cu": "6 F at 2.19 Å", "Ti": "6 F at 1.89 Å [TiF₆ octahedron, angles 83 to 96°]", "F": "1 Ti at 1.89 Å, 1 Cu at 2.19 Å (Ti–F–Cu 104°) and 1 Tl at 2.80 Å"}, "shortest_distances_of_other_pairs_Å": {"Cu–Ti": 3.21}, "lowest_mixture_of_other_formulas": [{"formula": "TlTiF5", "space_group": "I2_12_12_1", "share_of_atoms": 0.778, "formation_energy_eV_per_atom": -3.244, "structure_is_from": "our own calculations"}, {"formula": "CuF2", "space_group": "P2_1/c", "share_of_atoms": 0.167, "formation_energy_eV_per_atom": -1.833, "structure_is_from": "the Materials Project"}, {"formula": "Cu", "share_of_atoms": 0.056}], "energy_above_that_mixture_meV_per_atom": 101}, "notes_on_the_results": {"notes": ["With a gap as narrow as this crystal's, r²SCAN can put the wrong valley lowest, as it does in Ge.", "Through its 6 F, Tl shares corners with 6 Cu and 6 Ti. Through its 6 F, Cu shares edges with 3 Ti, and corners with 6 Tl. Through its 6 F, Ti shares edges with 3 Cu, and corners with 6 Tl.", "The formation energy is relative to hcp Tl, fcc Cu, ω-Ti (lower in r²SCAN than its usual form) and F₂ molecules.", "No moments survive from a start with parallel spins.", "The band gap is direct, at Γ."]}, "run_times": {"relaxation_and_ground_state": ["The learned potential PET-MAD, first guess at the structure, which DFT may not use (18 atoms): 8 s on 4 vCPUs (AMD EPYC).", "Our DFT code, r²SCAN single point, 3 runs (18 atoms): from 5 s (48 k-points) to 10 s (192 k-points) on 4 vCPUs (AMD EPYC), summing to 23 s.", "Our DFT code, r²SCAN relaxation, 2 runs (18 atoms): 7 s (150 k-points, 2 steps) and 10 s (75 k-points, 7 steps) on 16 vCPUs (Intel Xeon).", "Our DFT code, r²SCAN single point with band energies (18 atoms, 75 k-points, bands at 69 k-points): 14 s on 16 vCPUs (Intel Xeon).", "Our DFT code, r²SCAN single point with band energies (18 atoms, 75 k-points, bands at 3 k-points): 6 s on 4 vCPUs (AMD EPYC).", "Our DFT code, r²SCAN+SOC single point with band energies (18 atoms, 48 k-points, bands at 8 k-points): 14 s on 16 vCPUs (Intel Xeon).", "Together these used 14 vCPU-minutes."]}}